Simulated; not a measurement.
{"formula": "Ti3ZnO", "space_group": "Cmcm", "property": "electric field gradients and quadrupole couplings", "method": {"name": "r²SCAN", "program": "dft", "known_error": "In our tests on 74 crystals, 83 quadrupole couplings of various elements lay typically 10% from the measured ones, and within 25% four times in five, though small ones can be far off."}, "notes": ["The gradients are for atoms at rest. Vzz is the tensor's principal value of largest size. A coupling is the size of eQVzz/h, for the isotope's tabulated quadrupole moment Q (Stone, IAEA, INDC(NDS)-0833, 2021). A site's number counts its element's sites in the structure's order."], "caution": "Some of these results are doubtful; see the notes after them.", "values": {"sites": {"Ti1": {"Vzz_1e21_V_per_m2": -5.37, "asymmetry": 0.26, "isotope": "49Ti", "quadrupole_coupling_size_MHz": 32.1, "highest_NQR_line_MHz": 6.82}, "Ti2": {"Vzz_1e21_V_per_m2": 1.7, "asymmetry": 0.06, "isotope": "49Ti", "quadrupole_coupling_size_MHz": 10.2, "highest_NQR_line_MHz": 2.18}, "Zn": {"Vzz_1e21_V_per_m2": 6.78, "asymmetry": 0.48, "Vzz_axis": "along a", "isotope": "67Zn", "quadrupole_coupling_size_MHz": 20.0, "highest_NQR_line_MHz": 5.76}, "O": {"Vzz_1e21_V_per_m2": -1.01, "asymmetry": 0.37, "isotope": "17O", "quadrupole_coupling_size_MHz": 0.625, "highest_NQR_line_MHz": 0.183}}}, "structure": {"cell": {"a": 3.078, "b": 10.456, "c": 8.321}, "sites": [["Ti", "4c", 0, 0.0411, 0.25], ["Ti", "8f", 0, 0.3711, 0.0384], ["Zn", "4c", 0, 0.7488, 0.25], ["O", "4a", 0, 0, 0]], "relaxed_in": "r²SCAN", "starting_structure": "a calculated one from the Open Quantum Materials Database"}, "ground_state": {"method": "r²SCAN", "program": "dft", "energy_above_hull_meV_per_atom": 0, "magnetic_order": "none"}, "notes_on_the_results": {"notes": ["At Ti1, Ti2 and O, a coarser mesh of k-points may change the gradient by up to a quarter, or by 0.04 × 10²¹ V/m² where it is small."]}, "run_times": {"this_property": ["r²SCAN single point with electric field gradients, 2 runs (10 atoms): 15 s (1,500 k-points) and 21 s (3,024 k-points) on 16 vCPUs (AMD EPYC)."]}}